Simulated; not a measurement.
{"formula": "Ga2Te5", "space_group": "Cc", "property": "Seebeck coefficient against doping and temperature", "of": {"carriers": "holes"}, "method": {"name": "Boltzmann equation at a constant relaxation time, on r²SCAN's bands with spin–orbit coupling and without rVV10", "program": "The DFT code and BoltzTraP2 26.3.1", "known_error": "In our tests on 18 doped crystals with gaps under 1 eV in r²SCAN, it missed 76 measured coefficients by 24 μV/K in the median, and nine in ten by under 100. Our checks add no k-points between the lines that a note describes, so a value can occasionally be off by several times what they show, above all where many bands cross near an edge, as in a supercell."}, "notes": ["Each mass is that of one parabolic band with as many holes and the same conductivity or Seebeck coefficient. Those are of the holes alone, and count the undoped crystal's own among them.", "The values without an axis are for grains of all orientations side by side. In so low a symmetry the axes are the conductivity's principal ones, which are found anew at each doping and temperature.", "While one sign of carrier conducts, the coefficient depends on how the relaxation time changes with energy, and not on its length. The second set of values has scattering in proportion to the density of states, which in doped crystals missed measurements by more, nearly always falling short, and sometimes had the wrong sign.", "The highest power factor is sought among the dopings of 10¹⁷ to 10²¹ per cm³ that give the coefficient the carriers' own sign, and leave the Fermi level within 0.5 eV of the gap.", "Doping only moves the Fermi level in the static crystal's bands, which is crude at 10²¹ per cm³. Phonon drag and polarons are left out, and whether the crystal can be so doped or so heated isn't calculated.", "The remaining notes are on the crystal's structure and ground state.", "Without spin–orbit coupling, a narrow gap in r²SCAN+rVV10 of a compound of Sb, Te, Hg or Tl can be too wide as well as too narrow."], "caution": "Some of these results are doubtful; see the notes after them.", "values": {"net_doping_per_cm3": [1e+18, 1e+19, 1e+20, 1e+21], "seebeck_coefficient_microvolt_per_K": {"300 K": [547, 362, 213, 59], "600 K": [674, 479, 286, 100], "900 K": [147, 496, 322, 129]}, "seebeck_coefficient_with_scattering_by_density_of_states_microvolt_per_K": {"300 K": [368, 182, 59, 54], "600 K": [541, 348, 176, 83], "900 K": [-16, 405, 250, 106]}, "seebeck_coefficient_by_axis_microvolt_per_K": {"best conducting": {"300 K": [545, 361, 212, 56], "600 K": [671, 477, 284, 98], "900 K": [39, 486, 321, 129]}, "second": {"300 K": [596, 406, 237, 67], "600 K": [694, 498, 301, 108], "900 K": [364, 517, 331, 131]}, "third": {"300 K": [501, 314, 175, 53], "600 K": [649, 453, 264, 91], "900 K": [368, 492, 307, 121]}}, "conductivity_over_relaxation_time_1e18_per_ohm_m_s": {"300 K": [0.045, 0.44, 4.0, 30], "600 K": [0.034, 0.34, 3.3, 26], "900 K": [0.077, 0.29, 2.8, 24]}, "conductivity_over_relaxation_time_by_axis_1e18_per_ohm_m_s": {"best conducting": {"300 K": [0.08, 0.78, 7.2, 53], "600 K": [0.06, 0.59, 5.8, 46], "900 K": [0.16, 0.51, 4.8, 41]}, "second": {"300 K": [0.028, 0.28, 3.0, 27], "600 K": [0.027, 0.27, 2.7, 24], "900 K": [0.053, 0.25, 2.4, 22]}, "third": {"300 K": [0.026, 0.25, 1.9, 11], "600 K": [0.015, 0.14, 1.3, 9.6], "900 K": [0.024, 0.11, 1.1, 8.4]}}, "undoped_seebeck_coefficient_microvolt_per_K": {"600 K": -170, "900 K": -117}, "undoped_seebeck_coefficient_with_scattering_by_density_of_states_microvolt_per_K": {"600 K": -231, "900 K": -243}, "undoped_seebeck_coefficient_by_axis_microvolt_per_K": {"best conducting": {"600 K": -308, "900 K": -218}, "second": {"600 K": null, "900 K": null}, "third": {"600 K": 227, "900 K": 154}}, "undoped_conductivity_over_relaxation_time_1e18_per_ohm_m_s": {"600 K": 0.0026, "900 K": 0.077}, "undoped_conductivity_over_relaxation_time_by_axis_1e18_per_ohm_m_s": {"best conducting": {"600 K": 0.0056, "900 K": 0.17}, "second": {"600 K": 0.0015, "900 K": 0.045}, "third": {"600 K": 0.00073, "900 K": 0.02}}, "undoped_carriers_of_each_sign_per_cm3": {"600 K": 3.1e+16, "900 K": 1.1e+18}, "fermi_level_below_the_valence_band_top_eV": {"300 K": [-0.07, -0.01, 0.06, 0.17], "600 K": [-0.25, -0.13, 0.0, 0.16], "900 K": [-0.4, -0.26, -0.08, 0.14]}, "conductivity_mass_in_electron_masses": {"300 K": [0.63, 0.65, 0.7, 0.93], "600 K": [0.83, 0.84, 0.86, 1.1], "900 K": [1.0, 1.0, 1.0, 1.2]}, "seebeck_mass_in_electron_masses": {"300 K": [1.5, 1.7, 2.3, 2.0], "600 K": [2.1, 2.1, 2.1, 1.8], "900 K": [1.9, 1.9, 1.9, 1.6]}, "highest_power_factor_over_relaxation_time_1e10_W_per_m_K2_s": {"300 K": 22, "600 K": 36, "900 K": 45}, "doping_at_that_power_factor_per_cm3": {"300 K": 3e+20, "600 K": 4e+20, "900 K": 5e+20}, "seebeck_coefficient_at_that_power_factor_microvolt_per_K": {"300 K": 145, "600 K": 177, "900 K": 183}, "gap_of_these_bands_eV": 0.85}, "structure": {"cell": {"a": 4.163, "b": 16.073, "c": 13.542, "beta": 90.15}, "sites": [["Ga", "4a", 0, 0.0042, 0], ["Ga", "4a", 0.0011, 0.3869, 0.6572], ["Te", "4a", 0.0011, 0.3083, 0.0809], ["Te", "4a", 0.001, 0.2391, 0.731], ["Te", "4a", 0.0014, 0.0139, 0.1981], ["Te", "4a", 0.4987, 0.3558, 0.9294], ["Te", "4a", 0.4996, 0.1031, 0.9584]], "relaxed_in": "r²SCAN+rVV10", "starting_structure": "a calculated one from the Open Quantum Materials Database"}, "ground_state": {"method": "r²SCAN+rVV10", "program": "dft", "energy_above_hull_meV_per_atom": 8, "magnetic_order": "none"}, "notes_on_the_results": {"notes": ["The undoped crystal's own electrons and holes change the coefficient by 10 μV/K or more up to 10¹⁹ per cm³ at 900 K, and the second set's often at heavier doping and lower temperature too. Those values hang on the gap, and on giving electrons and holes the same relaxation time. r²SCAN usually makes a gap too narrow.", "The bands have a gap of 0.85 eV, against a gap of 0.96 eV without spin–orbit coupling.", "The sums count the calculated bands' states within 1.2 eV of the band edges, with BoltzTraP2's limit on the Fermi function's argument (fd._FD_XMAX) set to 60. For the second set, our script finds the mean squared velocity at each energy in bins of 0.005 meV, on up to eight randomly shifted k-meshes.", "BoltzTraP2 interpolated the bands from 2,811 k-points that symmetry leaves distinct, and misses further points near the edges by about 2 meV. The crystal's lattice planes lie up to 13.5 Å apart, so each k-point near a band edge was put on a line of 16 across the zone, at right angles to those planes. As a check, the sums were repeated with lines of half as many, and with a Fourier series that is smoother from one line to the next, each time with other random shifts. That changes the given tables of Seebeck coefficients and conductivities by 5% or less, with a coefficient's size taken as at least 86 μV/K and at most 500. Any that it changes by over 5%, or doesn't give, is null, as is an axis's coefficient wherever its conductivity is. So is any mass or power factor that rests on one, or itself changes by over 10%, or whose best doping isn't settled.", "The undoped values hang on the gap, and the coefficient above all on the assumption that electrons and holes have the same relaxation time. At 600 K they hold only for a perfect crystal, since a real one's defects can outnumber so few carriers. At 300 K so few carriers cross the gap that they aren't given.", "The remaining notes are on the crystal's structure and ground state.", "The crystal's structure is within 0.1 Å of space group Cmc2_1.", "The crystal lies 8 meV per atom above another structure of this formula, one from the Materials Project in space group I4/m."]}, "run_times": {"this_property": ["r²SCAN single point (14 atoms, 24 k-points): 18 s on 4 vCPUs (AMD EPYC).", "r²SCAN single point (14 atoms, 96 k-points): 13 s on 16 vCPUs (AMD EPYC).", "r²SCAN single point with band energies, 2 runs (14 atoms, 24 k-points): 16 s (bands at 37 k-points) and 44 s (bands at 66 k-points) on 16 vCPUs.", "r²SCAN single point with band energies (14 atoms, 24 k-points, bands at 17 k-points): 37 s on 4 vCPUs (AMD EPYC).", "r²SCAN+SOC single point with band energies, 5 runs (14 atoms, 24 k-points): from 25 s (bands at 5 k-points) to 2.4 min (bands at 149 k-points) on 16 vCPUs (AMD EPYC), summing to 7.8 min.", "r²SCAN+SOC single point with band energies, 13 runs (14 atoms, 24 k-points): from 3.2 min (bands at 184 k-points) to 23 min (bands at 185 k-points) on 16 vCPUs (Intel Xeon), summing to 86 min.", "BoltzTraP2, band interpolation and Boltzmann transport (14 atoms, 28 bands, 2,811 irreducible k-points): 2.2 min on 16 vCPUs (AMD EPYC).", "BoltzTraP2, band interpolation and Boltzmann transport, 2 runs (14 atoms, 28 bands): 2.1 min (2,811 irreducible k-points) and 2.3 min (1,414 irreducible k-points) on 4 vCPUs (AMD EPYC).", "Together these used 26 vCPU-hours."]}}